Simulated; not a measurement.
{"material": "amorphous As₃₅Sb₃₁Se₂₁Te₁₃", "nominal_atomic_percent": {"As": 35.0, "Sb": 31.0, "Se": 21.0, "Te": 13.0}, "how_its_cells_were_made": "A learned potential (a NEP) cooled 6 melts of about 100 atoms (starting temperature 1200 K) at 0.7 K/ps, under 0.3 GPa, and another, PET-MAD, annealed them. VASP, in r²SCAN+rVV10 without spin, then relaxed each glass's atoms and volume at 0 K. The melts were cooled under a load, which was chosen to bring six trial glasses near their measured densities. So fast a quench leaves more disorder than a real glass has, and the composition may really crystallise or unmix.", "cells": 6, "density": {"method": "The volume that VASP's r²SCAN+rVV10 gave after the learned potential's quench.", "known_error": "It was about 4% under the measured density in 32 chalcogenide glasses and films.", "g_per_cm3": 5.35}, "thermal_conductivity": {"method": "Calculated by the harmonic theory of Allen and Feldman, in r²SCAN+rVV10 without spin, by our plane-wave PAW DFT code. That relaxed each cell's atoms again at its volume, to 0.003 eV/Å, and found its force constants by perturbation theory, at 300 eV and Γ. They were interpolated to 4×4×4 wavevectors, with the long-ranged forces of the Born charges. Those forces are left out in cells 5 and 6, and the levels there are smeared by 0.05 eV. A mode's diffusivity sums its couplings to the others by the heat flux, and we gave that sum's delta function a Gaussian's standard deviation of 0.34 to 0.36 meV, which is four spacings of the lower half of the modes. The modes have Bose–Einstein statistics, and the structure is frozen at every temperature. Anharmonicity, the long free paths of sound waves, any electrons' heat and a film's interfaces are left out.", "known_error": "It usually reads low, and it failed its check on changes. For about 35 chalcogenide glasses and films at room temperature, it gave a median of about 0.75 of the measured value, and 0.6 to 1.15 for eight in ten. Most bulk selenides read about 0.7, as did Ge₂Sb₂Te₅, the best-measured film, while one laboratory's films and two Te-rich glasses mostly read high. It followed the changes among bulk Ge–Ga–Se glasses, but among like tellurides it did worse than assuming none. Other temperatures are unchecked, and many such glasses soften or crystallise below 600 K.", "numerical_tests": "In tests on about ten chalcogenide cells, another k-point moved the value at 300 K by up to 4%, and the recommended 500 eV by about 1% at most. Leaving out the Born charges' forces lowered it by 2 to 6%. VASP's force constants, with our own sum, gave 7% more in one cell. Twice the atoms moved GeSe₂'s by −1 ± 3%.", "cautions": ["Some of these results are doubtful; see the notes after them."], "at_300_k_w_per_m_k": 0.153, "its_standard_error_over_the_cells": 0.006, "by_cell_at_300_k_w_per_m_k": {"1": 0.148, "2": 0.147, "3": 0.173, "4": 0.172, "5": 0.145, "6": 0.135}, "thermal_diffusivity_at_300_k_mm2_per_s": 0.116, "by_temperature_w_per_m_k": {"100 K": 0.141, "150 K": 0.148, "200 K": 0.151, "250 K": 0.153, "300 K": 0.153, "400 K": 0.154, "500 K": 0.155, "600 K": 0.155}, "notes_on_the_results": {"cautions": ["In cell 1, some interpolated modes away from Γ are imaginary, and are left out.", "Cell 4: It had an imaginary mode of 2.9 cm⁻¹ at Γ, and was pushed along that and relaxed again.", "Cell 5: Its response to a field was very uneven, or off by over 10% by the program's estimate, so it was run again without the field."]}}, "minimum_thermal_conductivity": {"method": "Cahill and Pohl's formula, for comparison, with the speeds of sound from Voigt's averages of VASP's r²SCAN+rVV10 elastic constants. For those a learned potential proposed how the ions follow a strain.", "known_error": "It reads high. For about 35 chalcogenides, the value at 300 K was a median 1.3 times the measured one, and 1.1 to 2.1 for eight in ten. Such cells' Young's moduli average about 14% under the measured ones, so the speeds are probably a little low.", "longitudinal_and_transverse_speeds_km_per_s": [2.38, 1.3], "at_300_k_w_per_m_k": 0.28, "at_high_temperature_w_per_m_k": 0.29}, "thermodynamics": {"method": "Our harmonic sums over the same r²SCAN+rVV10 modes of our DFT code, at constant volume.", "known_error": "They weren't checked against measurements. They leave out anharmonicity, expansion, the glass transition and the configurational entropy.", "heat_capacity_j_per_g_k": {"100 K": 0.195, "150 K": 0.224, "200 K": 0.237, "250 K": 0.244, "300 K": 0.248, "400 K": 0.251, "500 K": 0.253, "600 K": 0.254}, "vibrational_entropy_at_300_k_j_per_k_and_mole_of_atoms": 44.2, "zero_point_energy_mev_per_atom": 22.5}, "vibrations": {"method": "Our sums over the same harmonic r²SCAN+rVV10 modes and Allen–Feldman diffusivities of our DFT code, with the cells pooled. A participation ratio is 1 where all atoms share a mode's energy equally.", "known_error": "They weren't checked against measurements. In four cells of various glasses, VASP's wavenumbers agreed within about 5 cm⁻¹ (root mean square). So small a cell describes the lowest band poorly, and overstates a localised mode's participation ratio.", "columns": ["per cent of the modes", "their mean diffusivity in mm²/s", "per cent of the conductivity at 300 K", "their mean participation ratio at Γ", "per cent of the infrared intensity at Γ, by the Born charges of cells 1, 2, 3 and 4"], "by_wavenumber_per_cm": {"0 to 20": [2.5, 0.504, 11.2, 0.32, 0.6], "20 to 40": [9.5, 0.299, 25.5, 0.46, 3.0], "40 to 60": [12.7, 0.204, 23.1, 0.47, 5.1], "60 to 80": [12.5, 0.147, 16.3, 0.44, 6.9], "80 to 100": [10.5, 0.105, 9.8, 0.38, 9.9], "100 to 120": [6.9, 0.063, 3.8, 0.27, 12.6], "120 to 140": [4.8, 0.04, 1.7, 0.16, 9.4], "140 to 160": [5.6, 0.036, 1.7, 0.14, 13.8], "160 to 180": [7.9, 0.035, 2.4, 0.16, 14.8], "180 to 200": [9.4, 0.033, 2.6, 0.17, 12.5], "200 to 220": [9.2, 0.021, 1.6, 0.14, 7.0], "220 to 240": [4.4, 0.009, 0.3, 0.08, 1.9], "240 to 260": [3.6, 0.005, 0.1, 0.05, 2.0], "260 to 280": [0.5, 0.001, 0.0, 0.03, 0.4], "280 to 300": [0.1, 0.0, 0.0, 0.02, 0.1]}}, "dielectric_response": {"method": "Perturbation theory in r²SCAN+rVV10 by our DFT code, on one shifted k-point, with the ions' part from the harmonic modes at Γ. One soft mode can dominate that part in a cell, so these are medians over cells 1, 2, 3 and 4.", "known_error": "These weren't checked against measurements, and defect levels in a quenched cell's gap can inflate them. In 99 chalcogenide cells the electronic constant was a median 6% above that of a method in VASP, and the static one 9%. In cells 1, 2, 3 and 4, the program warned that the k-points may be too few for this response.", "electronic_dielectric_constant": 17.5, "static_dielectric_constant": 32.8, "mean_born_charges_e": {"As": -0.06, "Sb": 2.56, "Se": -2.31, "Te": -2.03}}, "run_times": ["r²SCAN+rVV10 relaxation, perturbation theory with a field and Allen–Feldman sums in our DFT code, 5 runs (100 atoms): 770 to 2,075 s each on 16 vCPUs (AMD EPYC).", "r²SCAN+rVV10 relaxation, perturbation theory and Allen–Feldman sums in our DFT code, 2 runs (100 atoms): 923 to 987 s each on 16 vCPUs (AMD EPYC)."]}